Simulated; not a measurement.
{"formula": "TiNb2Ir3", "space_group": "Cmmm", "property": "relaxed structure and formation energy", "method": {"name": "r²SCAN", "program": "dft", "known_error": "On alloys and other crystals with few anions or none in our tests, it missed measured formation enthalpies by 0.05 eV per atom and volumes by 1.5% on average. Its competing phases and elements may have used any of our builds. Put on one zero, their energies agreed within 0.13 meV per atom in nine of ten, but about one magnetic run in fifty ended in another state."}, "notes": ["A learned potential took the relaxation's first steps, and DFT finished it. No distortion of lower symmetry was looked for, except any that an order of spins or orbitals brings, so the crystal may be unstable against one.", "In our tests the cohesive energies of 22 transition metals missed by 0.4 eV per atom on average, and a compound carries its elements' errors in proportion.", "The states at the Fermi level are averaged over about 0.1 eV.", "A label such as Nb1 counts that element's sites, in the structure's order.", "The formation energy is relative to ω-Ti (lower in r²SCAN than its usual form), bcc Nb and fcc Ir.", "Our list of phases has no other structure of this formula, so none was compared."], "structure": {"cell": {"a": 4.092, "b": 12.277, "c": 7.437}, "sites": [["Ti", "4i", 0, 0.331, 0], ["Nb", "2a", 0, 0, 0], ["Nb", "2d", 0, 0, 0.5], ["Nb", "4j", 0, 0.3337, 0.5], ["Ir", "4l", 0, 0.5, 0.2371], ["Ir", "8n", 0, 0.1673, 0.2348]], "relaxed_in": "r²SCAN", "before_relaxation": {"source": "a calculated one from the Alexandria database", "space_group": "Cmmm", "cell": {"a": 4.103, "b": 12.321, "c": 7.519}, "sites": [["Ti", "4i", 0, 0.3312, 0], ["Nb", "2a", 0, 0, 0], ["Nb", "2d", 0, 0, 0.5], ["Nb", "4j", 0, 0.3335, 0.5], ["Ir", "4l", 0, 0.5, 0.2383], ["Ir", "8n", 0, 0.1674, 0.2357]]}}, "values": {"formation_energy_eV_per_atom": -0.689, "energy_above_hull_meV_per_atom": 41, "cohesive_energy_eV_per_atom": 7.18, "band_gap_eV": 0.0, "states_at_fermi_level_per_eV_per_atom": 0.83, "unenhanced_sommerfeld_coefficient_mJ_per_K2_per_mol_of_atoms": 1.96, "density_g_per_cm3": 14.4, "volume_Å3_per_atom": 15.57, "magnetic_order": "none", "formation_energy_with_spin_orbit_eV_per_atom": -0.684, "band_gap_with_spin_orbit_eV": 0.0, "states_at_fermi_level_with_spin_orbit_per_eV_per_atom": 0.83, "dimensions_of_bonding": 3, "is_polar": false, "nearest_neighbours_Å": {"Ti–Ir": 2.66, "Nb–Ir": 2.7}, "neighbours": {"Ti": "8 Ir (2 at 2.66, 4 at 2.69 and 2 at 2.72 Å), 2 Ti at 2.85 Å and 2 Nb at 2.91 Å [cuboctahedron]", "Nb1": "8 Ir at 2.70 Å and 4 Ti at 2.91 Å [cuboctahedron]", "Nb2": "8 Ir (4 at 2.83 and 4 at 2.85 Å) and 4 Nb at 2.89 Å [cuboctahedron]", "Nb3": "8 Ir (2 at 2.83 and 6 at 2.84 Å) and 4 Nb (2 at 2.89 and 2 at 2.90 Å) [cuboctahedron]", "Ir1": "6 Nb (2 at 2.70 and 4 at 2.83 Å), 2 Ti at 2.72 Å and 4 Ir at 2.90 Å [cuboctahedron]", "Ir2": "3 Ti (1 at 2.66 and 2 at 2.69 Å), 5 Nb (1 at 2.70, 3 at 2.84 and 1 at 2.85 Å) and 4 Ir (2 at 2.88 and 2 at 2.90 Å) [cuboctahedron]"}, "lowest_mixture_of_other_formulas": [{"formula": "TiNbIr2", "space_group": "P4/mmm", "share_of_atoms": 0.667, "formation_energy_eV_per_atom": -0.8, "structure_is_from": "OQMD"}, {"formula": "NbIr", "space_group": "Cmcm", "share_of_atoms": 0.333, "formation_energy_eV_per_atom": -0.59}], "energy_above_that_mixture_meV_per_atom": 41}, "notes_on_the_results": {"notes": ["The values with spin–orbit coupling rest on a further run, with no atom moved. All the others leave it out. The coupling's change in the states at the Fermi level is only rough, above all near a band's edge, since its tetrahedra aren't corrected for the bands' curvature.", "The hull is built from a list of measured and predicted phases of these elements, in the same method. Most of those were relaxed by a learned potential and then loosely by DFT, which in a few left the potential's cell as it was. Where a further search of such a phase's structure and magnetic order ended lower and lowers the hull, that result counts.", "No lower state came from starting with parallel or opposed spins."]}, "run_times": {"relaxation_and_ground_state": ["The learned potential PET-MAD, first guess at the structure, which DFT may not use (12 atoms): 17 s on 4 vCPUs (AMD EPYC).", "r²SCAN single point, 16 runs (12 atoms): from 11 s (192 k-points, light settings) to 75 s (162 k-points, spin-polarised, light settings) on 4 vCPUs, summing to 7.5 min.", "r²SCAN single point, 5 runs (spin-polarised, light settings): from 19 s (12 atoms, 162 k-points) to 61 s (24 atoms, 96 k-points) on 16 vCPUs (Intel Xeon), summing to 3.1 min.", "r²SCAN relaxation, 2 runs (12 atoms): 27 s (480 k-points, 4 steps) and 34 s (216 k-points, 6 steps) on 16 vCPUs (Intel Xeon).", "r²SCAN single point with band energies (12 atoms, 240 k-points, bands at 204 k-points): 9 s on 16 vCPUs (AMD EPYC).", "r²SCAN single point with density of states (12 atoms, 96 k-points, 768-point k-mesh for the density of states): 16 s on 16 vCPUs (Intel Xeon).", "r²SCAN+SOC single point with density of states (12 atoms, 96 k-points, 768-point k-mesh for the density of states): 48 s on 16 vCPUs (Intel Xeon).", "Together these used 1.9 vCPU-hours."]}}